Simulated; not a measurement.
{"formula": "AuGaS2", "space_group": "R-3m", "property": "band gap", "method": {"name": "HSE06, without phonons or spin–orbit coupling, but for the values that name the coupling", "program": "dft", "known_error": "In our tests on 150 semiconductors to which it gave 1 to 4 eV, HSE06 missed the measured gap by 0.3 eV on average, and was up to about 1 eV too narrow in ionic ones."}, "notes": ["HSE06's band edges were sought on its k-mesh, at points where the ground state's bands lie at or near their edges, and where its own levels pointed to a narrower gap. So a place that symmetry doesn't fix is usually taken from those bands, and is only rough.", "The change that spin–orbit coupling makes to the gap is from HSE06 made self-consistent with it.", "In our tests on 16 gaps under 4 eV, HSE06 with the coupling was 0.2 eV narrower than measured on average, and it can be 1 eV narrower in an ionic crystal.", "Coordinates of k are in the reciprocal axes of the conventional cell."], "caution": "The crystal's structure or ground state is in some doubt; see the notes after the results.", "values": {"band_gap_eV": 1.52, "gap_type": "indirect", "valence_top_at": "near k = (0, 0.21, 0.9)", "conduction_bottom_at": "zone-boundary point k = (0.5, 0, 0.5)", "least_direct_gap_eV": 2.44, "least_direct_gap_at": "Γ", "band_gap_with_spin_orbit_eV": 1.47, "least_direct_gap_with_spin_orbit_eV": 2.25}, "structure": {"cell": {"a": 3.605, "c": 21.499}, "sites": [["Au", "3a", 0, 0, 0], ["Ga", "3b", 0, 0, 0.5], ["S", "6c", 0, 0, 0.1065]], "relaxed_in": "r²SCAN", "starting_structure": "a calculated one from the Alexandria database"}, "ground_state": {"method": "r²SCAN", "program": "dft", "energy_above_hull_meV_per_atom": 55, "band_gap_eV": 0.98, "band_gap_with_spin_orbit_eV": 0.94, "magnetic_order": "none"}, "notes_on_the_results": {"notes": ["The remaining notes are on the crystal's structure and ground state.", "Another structure of this formula, one built by analogy with a form of AgGaS₂, in space group Cc, lies 21 meV per atom below the crystal."]}, "run_times": {"this_property": ["HSE06 single point with band energies, 2 runs (4 atoms, bands at 2 k-points): 5 s (49 k-points) and 13 s (256 k-points) on 16 vCPUs (Intel Xeon).", "HSE06+SOC single point with band energies (4 atoms, 49 k-points, bands at 2 k-points): 18 s on 16 vCPUs (Intel Xeon).", "Together these used 9.6 vCPU-minutes."]}}